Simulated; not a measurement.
{"formula": "RbY(SeO3)2", "space_group": "Pnma", "property": "lattice thermal conductivity", "of": {"temperature_K": 600}, "method": {"name": "the phonons' Boltzmann equation with three-phonon, four-phonon and isotope scattering, and wave-like tunnelling between branches, on forces from r²SCAN", "program": "The DFT code, phono3py 4.13 and FourPhonon 1.3, with our own scripts for the force constants", "known_error": "In our tests near 300 K, some in PBEsol, crystals that were too anharmonic for this method or had imaginary modes came out at 0.3 to 4 times the measured value."}, "notes": ["An element's sites are numbered in the order in which the structure lists them.", "Wavevectors q are in the reciprocal axes of the conventional cell.", "The remaining notes are on the crystal's structure and ground state.", "The gap in r²SCAN is typically 20 to 30% too narrow, by our tests."], "caution": "Some of these results are doubtful; see the notes after them.", "structure": {"cell": {"a": 13.838, "b": 5.78, "c": 8.812}, "sites": [["Rb", "4c", 0.1265, 0.25, 0.009], ["Y", "4c", 0.399, 0.25, 0.1904], ["Se", "4c", 0.2028, 0.25, 0.4824], ["Se", "4c", 0.4379, 0.25, 0.7856], ["O", "4c", 0.3191, 0.25, 0.4172], ["O", "4c", 0.4749, 0.25, 0.9677], ["O", "8d", -0.0001, 0.5216, 0.2122], ["O", "8d", 0.205, 0.0211, 0.6029]], "relaxed_in": "r²SCAN", "starting_structure": "a measured one from the Crystallography Open Database"}, "values": {"conductivity_W_per_m_K": null}, "ground_state": {"method": "r²SCAN", "program": "dft", "energy_above_hull_meV_per_atom": 0, "magnetic_order": "none"}, "notes_on_the_results": {"notes": ["The conductivity isn't settled, since at 600 K the calculated widths of its phonons are on average 11.7% of their frequencies, and we trust this perturbation theory only up to 8%. Without four-phonon scattering, whose calculated rates are unsure once they are so high, the mean width would be 5.5%. The fitted force constants give no imaginary phonon.", "The solution itself came to 0.81 W/(m K), as a mean over directions. That and the figures below may be far off, and count as no values. In our tests, crystals that were too anharmonic mostly came out at 0.4 to 0.9 times their measured conductivities, but CuI at 4 times. The force constants were fitted to the forces in 36 randomly displaced supercells, with Born charges found by perturbation theory with r²SCAN.", "By direction, the solution came to 0.55 W/(m K) along a, 1.17 along b and 0.71 along c.", "The heat capacity is 2.18 MJ/(m³ K). In displacements as large as classical thermal motion's, the cubic forces are 24% of the harmonic ones. The strongest bonds set that figure, which says little of a loosely held atom. Over all the modes, most of which carry little heat, the phonons' widths are on average 11.7% of their frequencies, and would be 5.5% without four-phonon scattering. Four-phonon collisions make 39% of the scattering of those that carry the heat.", "Half of the heat is carried by phonons below 41 cm⁻¹, and nine tenths below 216, in a spectrum that reaches 883 and whose widest gap runs from 481 to 698. Half is carried by free paths of over 4.5 nm, in modes that hold 0.63% of the heat capacity. Half is carried by phonons that are faster than 1.9 km/s, and half by those that live longer than 2.3 ps. These medians follow whichever modes still carry the heat, so more scattering can raise them. Those figures are of the mean over directions. In the worst one, half of the heat is carried by modes that hold 0.21% of the heat capacity, and the carriers' velocities have a median component that way of 1.3 km/s, and their lifetimes a median of 3.4 ps. In the best, those are 0.50%, 1.7 km/s and 1.8 ps.", "By frequency, in steps of 50 cm⁻¹ from zero, the shares of the heat are 67, 13, 5, 4, 2, 2, 0, 1, 0 and 1%, with 4% above 500. By branch, counted from the lowest at each wavevector, the first 6 carry 17, 23, 10, 10, 5 and 3%, and the other 114 together 32%.", "These are the 8 modes with the largest shares of the heat on this mesh of 105 wavevectors, each with its number of equivalent wavevectors, its frequency, speed and lifetime, and their joint share: branch 2 at q = (0, 0, 1/5), ×2, 19 cm⁻¹, 2.4 km/s, 18 ps, 6.2%; branch 4 at q = (0, 1/7, 0), ×2, 41 cm⁻¹, 4.5 km/s, 4.6 ps, 6.1%; branch 2 at q = (0, 1/7, 0), ×2, 21 cm⁻¹, 2.5 km/s, 13 ps, 5.4%; branch 5 at q = (1/3, 1/7, 0), ×4, 46 cm⁻¹, 3.5 km/s, 2.3 ps, 3.2%; branch 1 at q = (1/3, 1/7, 1/5), ×8, 23 cm⁻¹, 1.8 km/s, 4.8 ps, 3.2%; branch 2 at q = (1/3, 0, 1/5), ×4, 25 cm⁻¹, 2.2 km/s, 5.5 ps, 3.0%; branch 1 at q = (1/3, 1/7, 0), ×4, 21 cm⁻¹, 1.9 km/s, 5.3 ps, 2.1%; branch 6 at q = (0, 1/7, 1/5), ×4, 49 cm⁻¹, 3.3 km/s, 1.8 ps, 2.1%. The modes nearest Γ also stand for the longer waves that the mesh misses, so their shares, and those of the lowest frequencies, depend on the mesh. The four-phonon rates are sampled at random, so the lifetime and share of a mode that is scattered mostly that way can be far off.", "It would be 36% higher without four-phonon scattering, the same with one isotope of each element, and the same by relaxation times, which treat every collision as resisting the flow. Tunnelling between modes gives 60% of it, or 0.49 W/(m K), which is left out of the shares of the heat above. Our own correction for the longest sound waves, which phono3py's mesh samples poorly, gives 7% of the conductivity. In grains of 100 nm, whose walls scatter every phonon, it is 0.78 W/(m K), or 96% as much. That includes 0.49 W/(m K) of tunnelling, which was calculated again with the walls' scattering added to the modes' widths. Of the heat in those grains, tunnelling aside, half is carried below 41 cm⁻¹ and nine tenths below 244, and the lowest three branches carry 47%. With tunnelling, the conductivity within such a grain is 0.53 W/(m K) along a, 1.12 along b and 0.68 along c. Tunnelling isn't calculated again for the mean values without four-phonon scattering and with one isotope of each element, but is held at 0.49 W/(m K).", "By the fitted force constants, the lowest optical mode at Γ is 42 cm⁻¹, with 32% of its kinetic energy on Se (17% on Se1 and 15% on Se2), 31% on Rb, 20% on Y and 18% on O; and the lowest mode of the waves that double the cell, at q = (1/2, 0, 0), is 22 cm⁻¹, with 39% of its kinetic energy on Se (21% on Se1 and 18% on Se2), 23% on O, 20% on Y and 18% on Rb. Under 40 cm⁻¹ the fit can be off by tens of cm⁻¹, and can hide a weak instability. A mode can be low because its atoms are heavy, so these shares needn't show which atom is held most loosely.", "At 600 K its phonons are strongly damped. Heat then also shifts their frequencies, which is left out, and can change the value by a third or more.", "A separate calculation of its harmonic spectrum, by frozen waves, found no imaginary mode at its own wavevectors."]}, "run_times": {"this_property": ["Drawing of randomly displaced supercells: 3 s on 4 vCPUs (Intel Xeon).", "r²SCAN single point, 40 runs: from 22 s (120 atoms, 2 k-points) to 3.9 min (200 atoms, 2 k-points) on 4 vCPUs, summing to 61 min.", "r²SCAN DFPT permittivity and Born charges with their ground state (40 atoms, 12 k-points, further k-points of its own for the field's response): 2.0 min on 4 vCPUs (Intel Xeon 6975P-C).", "phono3py and FourPhonon, phonon Boltzmann transport with three-phonon scattering and randomly sampled four-phonon processes, after a fit of force constants to given forces (40 atoms, 105 three-phonon q-points): 8.7 min on 16 vCPUs (AMD EPYC).", "Together these used 6.5 vCPU-hours."]}}